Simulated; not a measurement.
{"formula": "Ca4MgAl2Si3O14", "space_group": "P1", "property": "piezoelectric response", "method": {"name": "r²SCAN, from the Berry phases and stresses of strained cells, the Born charges and the vibrations at Γ, at 0 K", "program": "dft", "known_error": "In our tests of r²SCAN on three crystals like wurtzite, d₃₃ was 2 to 20% from the measured one, and a soft crystal's coefficients, or those whose electrons' and atoms' parts largely cancel, can be much further off."}, "notes": ["The coefficients are the independent ones of one domain, in Voigt's notation, with x along a and y in the plane of a and b. e is for a held strain, and d for a free crystal. Both change sign in the inverted crystal.", "The remaining notes are on the crystal's structure and ground state.", "The gap in r²SCAN is typically 20 to 30% too narrow, by our tests."], "structure": {"cell": {"a": 5.023, "b": 7.742, "c": 7.777, "alpha": 90.12, "beta": 89.68, "gamma": 89.62}, "sites": [["Ca", "1a", 0, 0, 0], ["Ca", "1a", 0.0238, 0.3421, 0.332], ["Ca", "1a", 0.0233, 0.849, 0.5247], ["Ca", "1a", 0.0347, 0.5292, 0.8442], ["Mg", "1a", 0.5222, 0.1776, 0.6641], ["Al", "1a", 0.5291, 0.6765, 0.1741], ["Al", "1a", 0.5688, 0.8137, 0.8133], ["Si", "1a", 0.4626, 0.0313, 0.3042], ["Si", "1a", 0.4741, 0.3224, 0.0303], ["Si", "1a", 0.585, 0.5349, 0.5222], ["O", "1a", 0.2275, 0.8096, 0.8139], ["O", "1a", 0.266, 0.5389, 0.5169], ["O", "1a", 0.3056, 0.0904, 0.477], ["O", "1a", 0.3316, 0.2924, 0.8483], ["O", "1a", 0.3312, 0.4989, 0.1093], ["O", "1a", 0.3242, 0.8483, 0.2467], ["O", "1a", 0.3469, 0.168, 0.1556], ["O", "1a", 0.7083, 0.6628, 0.6683], ["O", "1a", 0.7283, 0.6058, 0.3442], ["O", "1a", 0.7257, 0.7455, 0.0046], ["O", "1a", 0.7294, 0.3513, 0.5545], ["O", "1a", 0.7383, 0.9995, 0.7567], ["O", "1a", 0.7804, 0.0276, 0.3053], ["O", "1a", 0.792, 0.3239, 0.039]], "relaxed_in": "r²SCAN", "starting_structure": "a calculated one from the Materials Project"}, "values": {"largest_longitudinal_e_C_per_m2": 0.31, "largest_longitudinal_d_pC_per_N": 3.4, "largest_shear_d_pC_per_N": 9.3, "size_of_hydrostatic_d_pC_per_N": 2.1, "largest_longitudinal_g_mV_m_per_N": 36.4, "largest_thickness_coupling_k2_percent": 0.6, "largest_shear_thickness_coupling_k2_percent": 2.5, "largest_clamped_film_e31f_C_per_m2": 0.52, "largest_harvesting_figure_GPa": 2.7, "e_C_per_m2": {"e11": -0.1, "e12": 0.09, "e13": 0.07, "e14": -0.19, "e15": 0.04, "e16": -0.02, "e21": 0.18, "e22": -0.09, "e23": 0.01, "e24": -0.07, "e25": 0.08, "e26": 0.22, "e31": 0.14, "e32": 0.16, "e33": 0.24, "e34": -0.04, "e35": -0.15, "e36": 0.18}, "d_pC_per_N": {"d11": -0.9, "d12": 0.6, "d13": 0.4, "d14": -2.8, "d15": 1.2, "d16": -0.7, "d21": 1.4, "d22": -0.7, "d23": -0.1, "d24": -1.1, "d25": 2.3, "d26": 7.4, "d31": 0.5, "d32": 0.5, "d33": 1.1, "d34": -0.5, "d35": -4.8, "d36": 6.1}}, "ground_state": {"method": "r²SCAN", "program": "dft", "energy_above_hull_meV_per_atom": 35, "magnetic_order": "none"}, "notes_on_the_results": {"notes": ["Elastic constants, with the atoms free and no field: C₁₁ = 169, C₁₂ = 53.6, C₁₃ = 57.0, C₂₂ = 176, C₂₃ = 79.6, C₃₃ = 182, C₄₄ = 68.5, C₅₅ = 34.2 and C₆₆ = 30.0 GPa, among others.", "The longitudinal e is largest in size along (x, y, z) = (−0.47, −0.05, 0.88), at +0.31 C/m². Of that, −0.02 comes from the electrons with the atoms held, and +0.33 from the atoms' shifts.", "A plate's most nearly longitudinal thickness vibration has a coupling k² of up to 0.6%, with the plate's normal along (x, y, z) = (−0.67, −0.02, 0.74). Along it, the static permittivity with the cell held is 9.8, and the stiffness against stretching is 145 GPa. A shear thickness vibration's k² is up to 2.5%, with the normal along (x, y, z) = (0.14, 0.94, 0.30). Its motion is along (x, y, z) = (1.00, −0.05, −0.05), with an e of 0.29 C/m² in size and a stiffness at zero field of 32.4 GPa. The static permittivity along that normal is 11.3.", "In a film that its substrate holds in the plane, the transverse coefficient e₃₁,f, which is the charge on its faces for a stretch in the plane, is up to 0.52 C/m² in size, with the film's normal along (x, y, z) = (−0.29, 0.82, 0.49). With that normal, e₃₁,f is +0.52 C/m² for a stretch along (x, y, z) = (0.88, 0.43, −0.20), against +0.10 for one across that. Of the +0.52, +0.04 comes from the electrons with the atoms held, and +0.48 from the atoms' shifts, to which the vibration at 130 cm⁻¹ (69% Ca and 24% O, by kinetic energy) gives +0.46. The harvesting figure e₃₁,f²/ε is up to 2.7 GPa, with the normal along (x, y, z) = (−0.32, 0.83, 0.46), where e₃₁,f is 0.51 C/m² in size and the film's relative permittivity is 11.1.", "In size, the largest longitudinal d is 3.4 pC/N, along (x, y, z) = (−0.49, 0.86, 0.17). The largest voltage coefficient g of a plate with electrodes on its faces, which is d over the free crystal's permittivity, both along its normal, is 36.4 mV m/N, along (x, y, z) = (−0.53, 0.83, 0.16). The largest shear coefficient of any cut is 9.3 pC/N in size, with the field along (x, y, z) = (0.00, 0.47, 0.88), and the shear in the plane normal to the field. The hydrostatic coefficient, which is the polarisation that an equal pressure on all sides gives, is 2.1 pC/N in size."]}, "run_times": {"this_property": ["r²SCAN DFPT Γ-point phonons, permittivity and Born charges with their ground state (24 atoms, 36 k-points, further k-points of its own for the field's response): 3.2 min on 16 vCPUs (Intel Xeon).", "r²SCAN single point with Berry-phase polarisation, 13 runs (24 atoms, 80 k-points): 18 to 28 s each on 16 vCPUs (Intel Xeon), summing to 5.3 min.", "Together these used 2.3 vCPU-hours."]}}